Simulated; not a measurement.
{"formula": "KAm2Cl6", "space_group": "P-31m", "property": "band gap", "method": {"name": "HSE06, without phonons or spin–orbit coupling", "program": "dft"}, "notes": ["HSE06 exaggerates a metal's splitting of the spins, and can make a half-metal of one that really has no such gap, or no moments.", "The calculation keeps the crystal's symmetry, so it could miss a gap that needs orbitals or charges to order, or atoms to pair.", "The remaining notes are on the crystal's structure and ground state.", "Nearly all the compounds of Am from which the hull is built are copies of like elements' compounds, so a missing competing phase is likelier than usual.", "A partly filled 5f shell has several states in r²SCAN, and a calculation can end in one that is up to 0.1 eV per atom above the lowest, with another gap and another ranking of the magnetic orders. In our tests, r²SCAN's volumes for metals with moments on americium ran from 4 to 15% too large. In our tests against measurement, r²SCAN bound trivalent americium too weakly, by about 0.8 eV for each Am atom, and tetravalent by 0.4. So it can make americium divalent where it really isn't.", "The ground state's moments on americium are the spins alone, without the orbital moments that spin–orbit coupling brings. In trivalent americium, the usual kind, the orbital moment cancels the spin, so americium may really have no moment.", "DFT can miss strong correlation in the 5f bands of americium, so the real states at the Fermi level may be quite different.", "Without a U, r²SCAN+rVV10 can turn an insulating oxide or halide with moments into a metal.", "r²SCAN+rVV10 can give a metal moments that are too large, or that the real one lacks, and can choose the wrong order."], "caution": "Some of these results are doubtful; see the notes after them.", "values": {"band_gap_eV": 0.0, "gap_of_one_spin_eV": 6.94}, "structure": {"cell": {"a": 7.32, "c": 6.252}, "sites": [["K", "1a", 0, 0, 0], ["Am", "2d", "1/3", "2/3", 0.5], ["Cl", "6k", 0.3614, 0, 0.2587]], "relaxed_in": "r²SCAN+rVV10", "starting_structure": "a guess, made by putting other elements into another crystal's structure, with its cell estimated from like compounds, by learned potentials and a fit to DFT's volumes"}, "ground_state": {"method": "r²SCAN+rVV10", "program": "dft", "energy_above_hull_meV_per_atom": 55, "band_gap_eV": 0.0, "band_gap_with_spin_orbit_eV": 0.0, "magnetic_order": "ferromagnetic"}, "notes_on_the_results": {"notes": ["The bands touch, cross or nearly do, so any gap is under 0.05 eV.", "The band edges aren't followed once the gap has closed, so how far the bands overlap or have crossed is unknown.", "It is a half-metal in HSE06: the minority spin has a gap of 6.94 eV, with the Fermi level about 4.0 eV above the gap's lower edge.", "In r²SCAN+rVV10 it is a half-metal too.", "The remaining notes are on the crystal's structure and ground state.", "Spin–orbit coupling takes the ground state's density of states at the Fermi level from 0.67 to 1.14 per eV per atom. So large a change may come from a sharp peak, and is then unreliable."], "on_the_method": {"known_error": "In our tests HSE06 and r²SCAN disagreed on which magnets are half-metals, as on Co₂MnSi and Co₂FeSi, and we have no test of one spin's gap against measurement."}}, "run_times": {"this_property": ["HSE06 single point with band energies (9 atoms, 60 k-points, bands at 15 k-points, spin-polarised): 11 min on 16 vCPUs (Intel Xeon).", "HSE06 single point with band energies (9 atoms, 60 k-points, bands at 15 k-points, spin-polarised): 7.0 min on 32 vCPUs (Intel Xeon).", "PBEsol+U single point, 3 runs (9 atoms, 8 k-points, spin-polarised): 4 to 18 s each on 4 vCPUs, summing to 39 s.", "PBEsol+U search for the lowest filling of the orbitals (9 atoms, 8 k-points, spin-polarised, light settings): 64 s on 4 vCPUs (Intel Xeon).", "Together these used 6.8 vCPU-hours."]}}